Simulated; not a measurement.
{"formula": "Ca4In5Ga2", "space_group": "P2/m", "property": "orbital make-up of the electronic states", "method": {"name": "r²SCAN, with Löwdin's projections of the states", "program": "our DFT code", "known_error": "In our tests on 61 crystals, our DFT code and VASP agreed within 0.05 eV on a centre and 1 point on a share nine times in ten, but another choice of orbitals often changes a share by 10 to 60% of itself, and typically moves a centre by 0.1 eV, or by 0.3 for an early metal's d and 0.7 for a metal's p."}, "notes": ["Our DFT code projects the states on free atoms' orbitals, made orthogonal by Löwdin's method, and our own script averages over energy, so counts and shares are approximate.", "A shell's centre is the mean energy of the middle 80% of its filled states, over all its element's atoms, and its marks are the means around their 10% and 90% points. Its count includes its share of the bonds, so a formally empty shell has one too.", "Energies are from the Fermi level, and states are counted down to −17 eV. A shell may have gaps between its marks, so its centre is a mean and needn't be a level. Weight in a distant band can pull a mark far out, and the centre too.", "Densities of states are of both spins, and are converged to about 5%, except beside narrow peaks and in dips. Those at the Fermi level are averaged over about 0.1 eV, so beside a steep edge they take in its tail.", "The rest of the states lies in shells that aren't named, such as most elements' outer s, or in no orbital, as between the atoms. Most metals' empty p shells aren't projected on, so their neighbours' counts and shares take in part of that weight.", "The empty d shell of Ca is projected on for the shares, and not for the counts.", "The d shell of Ca is wide enough to take in part of the neighbours' states, so its weight at the Fermi level can be too high.", "These states are calculated without spin–orbit coupling, which would split In 5p."], "values": {"filled_shells": {"In 5s": {"electrons_per_atom": 1.3, "centre_eV": -5.3, "lower_mark_eV": -7.6, "upper_mark_eV": -2.0}, "In 5p": {"electrons_per_atom": 2.4, "centre_eV": -2.19, "lower_mark_eV": -6.1, "upper_mark_eV": -0.4}, "Ga 4s": {"electrons_per_atom": 1.3, "centre_eV": -6.22, "lower_mark_eV": -8.3, "upper_mark_eV": -2.4}, "Ga 4p": {"electrons_per_atom": 2.5, "centre_eV": -2.35, "lower_mark_eV": -6.2, "upper_mark_eV": -0.4}}, "states_at_the_fermi_level_per_eV_per_atom": 0.49, "mean_states_per_eV_per_atom_in_ranges_from_the_fermi_level": {"−1.5 to 0 eV": 0.52, "−0.3 to 0 eV": 0.49, "0 to 0.3 eV": 0.5, "0 to 1.5 eV": 0.48}, "shares_at_the_fermi_level_percent": {"In 5p": 41, "Ca 3d": 30, "Ga 4p": 18, "In 5s": 5, "Ga 4s": 2, "the rest": 4}, "states_at_the_fermi_level_per_eV_per_atom_of_its_element": {"Ca 3d": 0.4, "In 5s": 0.053, "In 5p": 0.44, "Ga 4s": 0.049, "Ga 4p": 0.49}}, "structure": {"cell": {"a": 7.912, "b": 3.712, "c": 9.796, "beta": 94.91}, "sites": [["Ca", "2m", 0.2384, 0, 0.5608], ["Ca", "2m", 0.3268, 0, 0.1278], ["In", "1b", 0, 0.5, 0], ["In", "2n", 0.0599, 0.5, 0.303], ["In", "2n", 0.3261, 0.5, 0.8433], ["Ga", "2n", 0.4418, 0.5, 0.3728]], "relaxed_in": "r²SCAN", "starting_structure": "a calculated one from the Alexandria database"}, "ground_state": {"method": "r²SCAN", "program": "our DFT code", "energy_above_hull_meV_per_atom": 128, "magnetic_order": "none"}, "notes_on_the_results": {"notes": ["Within 1.5 eV of the Fermi level the density of states, per eV and atom and averaged over about 0.1 eV, is highest (0.59) at −1.00 eV. Within 1.5 eV of the Fermi level it is lowest (0.41) at +0.95 eV."]}, "run_times": {"this_property": ["Our DFT code, r²SCAN single point with density of states, 2 runs (11 atoms, 200 k-points, 1,134-point k-mesh for the density of states): 90 to 94 s each on 16 vCPUs (Intel Xeon).", "Of these, the runs added for the analysis of the shells (methods run: r²SCAN) used 24 vCPU-minutes.", "Of these, the runs added for the analysis of the Fermi level (methods run: r²SCAN) used 25 vCPU-minutes.", "A calculation may also rest on runs that weren't added for it."]}}